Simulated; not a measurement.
{"formula": "CuTeF6", "space_group": "P-1", "property": "lattice thermal conductivity", "of": {"temperature_K": 300}, "method": {"name": "harmonic phonons by finite displacements in r²SCAN", "program": "Our DFT code for the forces and phonopy 4.13 for the interpolation, with our own scripts for the force constants and sums", "known_error": "In our tests of r²SCAN, 11 of 136 crystals with a measured structure had an imaginary mode, and in 7 crystals whose lowest mode was at 20i to 73i cm⁻¹, VASP's lay within 9 cm⁻¹ of it."}, "notes": ["Wavevectors q are in the reciprocal axes of the conventional cell.", "The values leave out spin–orbit coupling.", "The remaining notes are on the crystal's structure and ground state.", "r²SCAN can choose the wrong magnetic order, or give one to a crystal that really has none."], "caution": "Some of these results are doubtful; see the notes after them.", "values": {"conductivity_W_per_m_K": null}, "structure": {"cell": {"a": 5.202, "b": 5.234, "c": 5.588, "alpha": 62.85, "beta": 89.7, "gamma": 62.15}, "sites": [["Cu", "1a", 0, 0, 0], ["Te", "1f", 0.5, 0, 0.5], ["F", "2i", 0.1235, 0.1198, 0.2403], ["F", "2i", 0.2348, 0.1316, 0.7548], ["F", "2i", 0.3947, 0.4843, 0.2587]], "relaxed_in": "r²SCAN", "starting_structure": "a calculated one from the Alexandria database"}, "ground_state": {"method": "r²SCAN", "program": "our DFT code", "energy_above_hull_meV_per_atom": 119, "magnetic_order": "antiferromagnetic"}, "notes_on_the_results": {"notes": ["No conductivity was calculated, since the Boltzmann equation needs every phonon to be real.", "There are imaginary modes at 7 of the 8 wavevectors that were calculated. The lowest calculated mode is 319i cm⁻¹ at q = (0, 1/2, 1/2). It has 100% of its kinetic energy on F. F moves furthest. So the crystal, as calculated, would distort at 0 K.", "In a magnet with a gap, an imaginary mode of over half the spectrum's highest frequency may mean that the electrons' calculated state is itself unstable, or nearly so, to another order of charges or orbitals. Its size may then be far off, and it needn't show that the real crystal distorts.", "The remaining notes are on the crystal's structure and ground state.", "The crystal's relaxation began in space group R-3 with 8 atoms in the primitive cell, and didn't keep that symmetry.", "Without a U, the gap in r²SCAN of a compound with moments on an open d shell can be several times too narrow."]}, "run_times": {"this_property": ["Our DFT code, r²SCAN single point, 124 runs (spin-polarised): from 22 s (16 atoms, 256 k-points) to 91 s (32 atoms, 128 k-points) on 16 vCPUs (AMD EPYC), summing to 1.8 h.", "Our DFT code, PBEsol+U single point, 4 runs (16 atoms, spin-polarised): from 6 s (24 k-points, light settings) to 17 s (48 k-points) on 4 vCPUs (AMD EPYC), summing to 42 s.", "Our DFT code, PBEsol+U single point (16 atoms, 168 k-points, spin-polarised): 15 s on 16 vCPUs (AMD EPYC).", "Our DFT code, PBEsol+U search for the lowest filling of the orbitals, 2 runs (16 atoms, 12 k-points, spin-polarised, light settings): 4 to 29 s each on 4 vCPUs (AMD EPYC).", "Our DFT code, PBEsol+U relaxation (16 atoms, 48 k-points, spin-polarised, 7 steps): 14 s on 16 vCPUs (AMD EPYC).", "Our DFT code, PBEsol+U single point with band energies, 3 runs (16 atoms, 168 k-points, spin-polarised): from 16 s (bands at 44 k-points) to 30 s (bands at 146 k-points) on 16 vCPUs (AMD EPYC), summing to 64 s.", "Our DFT code, PBEsol+U DFPT permittivity and Born charges with their ground state (16 atoms, 96 k-points, further k-points of its own for the field's response, spin-polarised): 97 s on 16 vCPUs (AMD EPYC).", "phonopy, phonon spectrum and thermal properties from given force constants (8 atoms): 4 s on 4 vCPUs (AMD EPYC).", "phonopy, phonon density of states from given force constants (8 atoms): 3 s on 4 vCPUs (AMD EPYC).", "Together these used 30 vCPU-hours."]}}